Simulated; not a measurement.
{"formula": "Sc2AuC", "space_group": "P6_3/mmc", "property": "plasma frequency and Fermi velocity", "method": {"name": "r²SCAN", "program": "The DFT code and BoltzTraP2 26.3.1", "known_error": "In our tests on 28 metals, its plasma frequencies missed the measured ones by 13% in the median and were mostly too high, most of all in the magnets Fe and FeSn, at 1.7 and 2.6 times the measured."}, "notes": ["BoltzTraP2 interpolated the bands from 120 irreducible k-points. The sums over the Fermi surface are at 300 K, without spin–orbit coupling. The plasma frequency is Drude's, unscreened. All electrons are taken to have one mean free path λ, which isn't calculated. Correlations that make electrons heavier are left out.", "These are the figures of the magnetic order that is given, and can change much with that order."], "caution": "The crystal's structure or ground state is in some doubt; see the notes after the results.", "structure": {"cell": {"a": 3.408, "c": 13.323}, "sites": [["Sc", "4f", "1/3", "2/3", 0.5901], ["Au", "2c", "1/3", "2/3", 0.25], ["C", "2a", 0, 0, 0]], "relaxed_in": "r²SCAN", "starting_structure": "a calculated one from the Open Quantum Materials Database"}, "values": {"plasma_frequency_eV": 2.97, "rms_fermi_velocity_1e5_m_per_s": 3.38, "resistivity_times_mean_free_path_1e-16_ohm_m2": 20.3, "lowest_plasma_frequency_eV": 1.63, "highest_plasma_frequency_eV": 3.45, "resistivity_times_mean_free_path_along_best_axis_1e-16_ohm_m2": 15.0, "resistivity_times_mean_free_path_along_worst_axis_1e-16_ohm_m2": 70.7}, "ground_state": {"method": "r²SCAN", "program": "dft", "energy_above_hull_meV_per_atom": 31, "magnetic_order": "antiferromagnetic", "kind_of_order_is_decided_in_this_method": false}, "notes_on_the_results": {"notes": ["The plasma frequency is 3.45 eV in the ab plane and 1.63 along c, with a root mean square of 2.97. On their own k-mesh, these sums have 0.49 states per eV and atom at the Fermi level.", "The resistivity times λ is 15.0 × 10⁻¹⁶ Ω m² in the ab plane and 70.7 along c, with a harmonic mean of 20.3.", "The remaining notes are on the crystal's structure and ground state.", "The magnetic order is undecided, since the lowest states are too close to rank with confidence. Only some starts reach its moments, and DFT often gives such a metal moments that the real one lacks, so this one's may not be real."]}, "run_times": {"this_property": ["r²SCAN single point with band energies, 3 runs (8 atoms, 900 k-points, spin-polarised): from 11 s (bands at 72 k-points) to 30 s (bands at 320 k-points) on 16 vCPUs (AMD EPYC), summing to 53 s.", "BoltzTraP2, band interpolation and Boltzmann transport, 2 runs (8 atoms, 8 bands): 4 s (72 irreducible k-points) and 4 s (120 irreducible k-points) on 4 vCPUs (AMD EPYC).", "Together these used 15 vCPU-minutes."]}}